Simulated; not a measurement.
{"property": "core-level binding energies and their shifts (XPS)", "surface": "Ru(0001), with a full layer of H in fcc hollows", "species": "N (nitrogen atom), after a reaction on the surface. It has become NH (with H from the slab, bonded to the surface's Ru). Within the slab 3 Ru–H bonds opened.", "structure_from": "r²SCAN+rVV10 in our DFT code relaxed it, after a search with a learned potential. That search was for the whole adsorbate and met this product on the way, so other products may lie lower, and the barrier to it wasn't calculated. In that functional it lies at -5.39 eV from the clean slab and the free adsorbate.", "series": ["Core levels of the products of the adsorption of single atoms on Ru(0001), with a full layer of H in fcc hollows, changing the element", "Core levels of the products of the adsorption of NHx on Ru(0001), with a full layer of H in fcc hollows, changing the number of H", "Core levels of the products of the adsorption of N on Ru(0001), changing how the surface is ended"], "slab": "The slab was cut from the bulk crystal, with 4 atomic layers. The lowest 2 are held at the bulk's places. Here its cell has 64 Ru, 16 H and N in all, on 1.01 nm², which makes 0.99 of the added species per nm².", "definition": "A binding energy is the energy that takes one electron out of that atom's core shell, with the other electrons relaxed and the nuclei held, as in the main line of an X-ray photoelectron spectrum (XPS). It counts from the Fermi level. For a shift from a gas, the clean face's work function is added. A shift is this line less the other, so that a positive one is a higher binding energy. Its initial-state part is the change in the depth of the shell's Kohn–Sham level without a hole, and its final-state part is the rest, which is negative where the hole is better screened. Satellites, multiplets and vibrations are left out.", "method": "Plane-wave PAW DFT in VASP 6.6.1, in r²SCAN, RPBE and PBEsol, all on that one structure, with a cutoff of 450 eV, real-space projectors, Gaussian smearing of 0.15 eV, a shifted 3×3 mesh, and the Coulomb kernel cut off across the vacuum. The PAW files are Ru, H and N_GW. Each energy is the difference of two self-consistent total energies, with and without the hole (ΔSCF). The hole is spherical and has no spin, and the rest of the core is frozen. The runs have no spin. The electron goes to the Fermi level. Our own classical correction, for a charge and its mirror image with the calculated dipole, takes out the repulsion of the hole's periodic images. Charges are Bader's, from critic2, and count the hole's own. They're only a rough guide to a shift, since a hole makes its atom's basin swell, and the border between two atoms of one element moves easily. So a species' gain of Bader electrons overstates what the hole draws from the slab, most of all where its atom is bonded to the surface. A bond here is a distance within about 0.4 Å of the sum of two covalent radii.", "scale": "The calculation gives only differences, so each functional is made to match one measured line of each element, which no shift depends on: N 1s at 405.52 eV in NH3 gas (as given by Jana and Herbert, 2023); Ru 3d5/2 at 280 eV from the Fermi level in ruthenium (as given by the X-Ray Data Booklet).", "known_errors": "Our lab check was on faces of metals, clean and with atoms or small molecules. r²SCAN missed 19 measured shifts of the substrate's own top atoms by 0.07 eV on average, or 20% of their mean size (RPBE by 0.06 eV and PBEsol by 0.06 eV), and by 0.1 at most, and had the right sign in 15 of the 15 of 0.2 eV or more. It missed 34 binding energies by 0.20 eV on average, or 0.05% (RPBE by 0.26 eV and PBEsol by 0.27 eV), and by 0.7 at most. In a change of those from one species or surface to another it missed by 0.29 eV, or 23% of the changes' mean size. That met our own marks. On the molecules by which we chose the PAW files, r²SCAN's shifts differed on average from those of all-electron PySCF, whose whole core relaxes, by 0.04 eV for N (1%; 8 molecules; 0.02 eV in the final-state part alone) and 0.34 eV for Ru (5%; 3 molecules; 0.07 eV in the final-state part alone). In tests on Al, Cu or Ru, a line moved by 0.02 eV on average and 0.07 at most with the holes twice as far apart, at the same coverage (6 holes, in PBEsol); by 0.01 eV on average and 0.02 at most with a finer k-mesh (6 holes, in PBEsol); by 0.04 eV on average and 0.14 at most with a cutoff of 600 eV and exact projectors (6 holes, in r²SCAN). At the top of a tall species the holes' distance moved one by 0.11 eV. No thicker slab of a metal was tested. No shift of a surface species from a free molecule was checked against measurements, and such a one also has the error of the face's vacuum level. The lines are for this coverage, and include the field of the species in the other cells. In three PBEsol tests outside metals, a quarter of the coverage moved a line by 0.14 to 0.37 eV, or 14 to 27% of the species' change to the vacuum level. A line also depends on its structure: bonds 0.02 Å shorter moved one molecule's Hf 4f by 0.22 eV.", "substrate": {"about": "Its own lines are of a hole in a supercell of 96 atoms of the bulk crystal, at the slab's calculated lattice. The scales' crystals have lattices of their own, so even a pure metal's line can differ a little from the one that sets its scale.", "binding_energy_eV": {"Ru 3d5/2": {"r²SCAN": 279.99, "RPBE": 280.0, "PBEsol": 279.99}}, "clean_face's_work_function_eV": {"r²SCAN": 5.0, "RPBE": 4.84, "PBEsol": 5.03}, "work_function_with_the_species_in_r²SCAN_eV": 4.67}, "lines": [{"line": "N 1s", "atom": "N1", "which_is": "N in NH, bonded to H, and to 3 Ru of the surface", "atoms_like_it_with_itself": 1, "bond_lengths_ang": {"H": [1.02], "surface Ru": [1.99, 2.0, 2.0]}, "height_over_the_clean_face's_outermost_heavy_atom_ang": 1.4, "binding_energy_eV": {"r²SCAN": 397.44, "RPBE": 397.56, "PBEsol": 397.75}, "shifts": [{"from": "free NH3's N bonded to 3 H", "eV": {"r²SCAN": -3.07, "RPBE": -3.12, "PBEsol": -2.75}, "initial-state_part_in_r²SCAN_eV": 2.43, "final-state_part_in_r²SCAN_eV": -5.5}], "in_r²SCAN": {"bader_charge_without_and_with_the_hole_e": [-1.02, -1.11], "species'_gain_of_bader_electrons_with_the_hole": 0.9, "correction_for_the_hole's_images_already_included_eV": 0.0}}, {"line": "Ru 3d5/2", "atom": "Ru2", "which_is": "surface Ru bonded to 2 H and 9 Ru, and to N of the species", "atoms_like_it_with_itself": 3, "bond_lengths_ang": {"H": [1.85, 1.85], "Ru": "2.61 to 2.75", "species N": [2.0]}, "height_over_the_clean_face's_outermost_heavy_atom_ang": 0.1, "binding_energy_eV": {"r²SCAN": 280.05, "RPBE": 280.06, "PBEsol": 280.03}, "shifts": [{"from": "the substrate's own line", "eV": {"r²SCAN": 0.06, "RPBE": 0.06, "PBEsol": 0.04}, "initial-state_part_in_r²SCAN_eV": 0.07, "final-state_part_in_r²SCAN_eV": -0.01}], "in_r²SCAN": {"bader_charge_without_and_with_the_hole_e": [0.32, -0.01], "correction_for_the_hole's_images_already_included_eV": 0.0}}], "agreement_of_the_functionals": {"shifts_whose_sign_they_agree_on": 1, "shifts_whose_sign_they_disagree_on": 0, "other_shifts_within_0.1_eV_of_zero_in_one_or_more": 1, "their_mean_span": "0.20 eV, or 13% of the shifts' mean size"}, "clean_face's_top_atoms'_binding_energies_in_r²SCAN_eV": ["Ru bonded to 3 H and 9 Ru, 0.0 Å deep: 279.77", "Ru bonded to 12 Ru, 2.1 Å deep: 280.10"], "structure": {"about": "In Å, with z along the outward normal. The atoms with lines are numbered, and the rest of the species and the slab's nearest atoms follow.", "cell_ang": [[10.788, 0.0, 0.0], [-5.394, 9.343, 0.0], [0.0, 0.0, 19.0]], "atoms": ["N1 0.00 0.00 0.00", "Ru2 1.31 0.75 -1.31", "H 0.00 0.00 1.02", "H 2.70 0.01 -0.34", "H 1.35 2.32 -0.34", "Ru -1.30 0.75 -1.31", "Ru 0.00 -1.51 -1.31", "Ru 1.35 -0.78 -3.49", "Ru 0.00 1.56 -3.49", "H -1.34 -2.34 -0.34", "Ru 2.71 1.57 -3.50", "H -2.70 0.02 -0.35", "H -1.36 2.33 -0.35", "H 1.34 -2.34 -0.34", "Ru 2.73 -1.57 -1.38", "Ru 0.00 3.15 -1.37", "Ru 4.05 0.78 -1.38", "Ru 2.70 3.12 -1.38", "H 4.06 2.34 -0.34", "Ru -2.73 -1.58 -1.37"]}, "run_times": ["the ground state of a slab in VASP, in PBEsol and then RPBE and then r²SCAN (81 atoms): 882 s on 16 vCPUs (AMD EPYC).", "a core hole of a slab in VASP, in PBEsol and then RPBE and then r²SCAN, 2 runs (81 atoms): 902 to 1,149 s each on 16 vCPUs (AMD EPYC, Intel Xeon)."]}